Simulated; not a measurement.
{"formula": "Sr2GaRuO6", "space_group": "C2/m", "property": "band gap", "method": {"name": "HSE06, without phonons or spin–orbit coupling", "program": "dft", "known_error": "In our one test on a magnet of a 4d or 5d metal HSE06's gap was about 2 eV wider than the measured one, and in 44 magnetic insulators of 3d metals it missed by 0.7 eV on average."}, "notes": ["Whether the gap is direct is judged in the zone of the magnetic cell, which is twice as large as the crystal's primitive cell and folds its bands.", "The remaining notes are on the crystal's structure and ground state.", "r²SCAN can choose the wrong magnetic order, or give one to a crystal that really has none."], "caution": "The crystal's structure or ground state is in some doubt; see the notes after the results.", "structure": {"cell": {"a": 9.542, "b": 5.508, "c": 5.549, "beta": 125.51}, "sites": [["Sr", "4i", 0.2501, 0, 0.7487], ["Ga", "2a", 0, 0, 0], ["Ru", "2d", 0, 0.5, 0.5], ["O", "4i", 0.251, 0, 0.2065], ["O", "8j", 0.0231, 0.2513, 0.2749]], "relaxed_in": "r²SCAN", "starting_structure": "a calculated one, made by putting other elements into a structure from the Materials Project or the Crystallography Open Database and relaxing it with the learned potential PET-OMat"}, "values": {"band_gap_eV": 2.26, "gap_type": "indirect", "least_direct_gap_eV": 2.5}, "ground_state": {"method": "r²SCAN", "program": "dft", "energy_above_hull_meV_per_atom": 0, "band_gap_eV": 0.97, "magnetic_order": "antiferromagnetic"}, "notes_on_the_results": {"notes": ["The remaining notes are on the crystal's structure and ground state.", "The ground state leaves out spin–orbit coupling, which is strong on Ru, and can change or remove the moments, and with them the order and any gap."]}, "run_times": {"this_property": ["HSE06 single point with band energies (20 atoms, 32 k-points, bands at 2 k-points, spin-polarised): 62 s on 16 vCPUs (AMD EPYC)."]}}